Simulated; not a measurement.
{"formula": "Mg3As2", "space_group": "Ia-3", "property": "point defect", "of": {"defect": "interstitial Mg"}, "method": {"name": "HSE06 supercell at one k-point, with the atoms held where r²SCAN left them after a search in PBEsol, and corrected for its size", "program": "VASP 6.6.1, with our DFT code for the band gap and the permittivities, and pydefect 0.10.1 for the correction"}, "notes": ["Charges from +2 to 0 were calculated, in a supercell of 80 atoms whose images lie 12.4 Å apart. There, at one mean-value k-point, away from Γ, VASP relaxed nine defect structures with PBEsol, and then, with r²SCAN, the best at each charge that the defect held. A relaxation stops, often at its first step in the second functional, once it is predicted to gain under 4 meV more in the first or 8 meV in the second, and that gain is counted. One that runs out of steps may have up to 50 meV left. The size correction (after Kumagai and Oba) uses a static permittivity of 11.7.", "Only its likeliest places were calculated, so a lower one may have been missed. Only the nearest neighbours are listed, so longer bonds may be left out.", "A shallow level's depth isn't the hybrid's own, since the model takes its mass and permittivity from the study in r²SCAN.", "The remaining notes are on the crystal's structure and ground state.", "The gap in r²SCAN is typically 20 to 30% too narrow, by our tests."], "caution": "Some of these results are doubtful; see the notes after them.", "values": {"host_band_gap_eV": 2.05, "stable_charges": [2, 1, 0], "further_charges_may_be_stable": true, "transition_levels": [{"charges": "+2/+1", "above_valence_band_eV": 1.91, "below_conduction_band_eV": 0.14, "kind": "shallow donor"}, {"charges": "+1/0", "above_valence_band_eV": 2.02, "below_conduction_band_eV": 0.03, "kind": "shallow donor"}]}, "structure": {"cell": {"a": 12.362}, "sites": [["Mg", "48e", 0.105, 0.1357, 0.6295], ["As", "8a", 0, 0, 0], ["As", "24d", 0.2722, 0, 0.25]], "relaxed_in": "r²SCAN", "starting_structure": "a calculated one from the Materials Project"}, "ground_state": {"method": "r²SCAN", "program": "our DFT code", "energy_above_hull_meV_per_atom": 0, "magnetic_order": "none"}, "notes_on_the_results": {"notes": ["VASP then ran HSE06 on two of the defect's structures and on the perfect cell, with the atoms held. Those are the states that were stable in r²SCAN or might become so, and the hybrid hasn't tested any other charge. The valence-band top is the perfect cell's highest level, moved by r²SCAN's step from its k-point to the true top, and the gap of 2.1 eV is HSE06's by our DFT code.", "As the Fermi level rises through the gap, the defect's charge goes from +2 to +1, then 0. (+2/+1) is shallow: no deeper state of its electron was found, and a hydrogen-like model with a calculated band mass of 0.34 free-electron masses binds it by roughly 0.14 eV. (+1/0) is shallow: no deeper state of its electron was found, and a hydrogen-like model with a calculated band mass of 0.34 free-electron masses binds it by roughly 0.034 eV. No negative state was found to be stable in the gap.", "Counting from the valence-band top, the study from r²SCAN's energies, in the same gap, has (+2/+1) shallow, about 0.14 eV from the conduction-band bottom by a hydrogen-like model; (+1/0) shallow, about 0.034 eV from the conduction-band bottom by a hydrogen-like model.", "At a charge of +2, it has 4 As at 2.67 Å and 6 Mg at 3.09 to 3.13 Å.", "In HSE06 some of the charge is in a band at a charge of +1, so that state is left out.", "No run was made at a negative charge, since the search stops where PBEsol shows no level of the defect's own for more electrons, so such a state isn't ruled out.", "These further numbers aren't settled. A state at a charge of +1 isn't counted, since some of the charge is in a band. If it is counted, then by HSE06's own states, at +2 and +1, (+2/+1) lies 0.11 eV below the conduction-band bottom. The energy of so spread an electron depends on the cell. At its one k-point, the perfect crystal's lowest empty level lies 0.45 eV above the conduction-band bottom, and the electron gains up to 0.07 eV by exchange with itself."], "on_the_method": {"known_error": "This sort of defect wasn't checked systematically, but donors' levels deeper than 0.1 eV were 0.3 eV from measured ones on average, and anion vacancies' 0.5 eV."}}, "run_times": {"this_property": ["Our DFT code, r²SCAN single point (40 atoms, 3×3×3 k-mesh): 24 s on 4 vCPUs (Intel Xeon).", "Our DFT code, HSE06 single point (40 atoms, 2×2×2 k-mesh): 64 s on 32 vCPUs (Intel Xeon).", "Our DFT code, r²SCAN single point with band energies (40 atoms, 3×3×3 k-mesh, bands at 4 k-points): 10 s on 16 vCPUs (Intel Xeon).", "Our DFT code, r²SCAN DFPT Γ-point phonons, permittivity and Born charges with their ground state (40 atoms, 3×3×3 k-mesh, further k-points of its own for the field's response): 2.6 min on 16 vCPUs (AMD EPYC).", "pydefect, finite-size charge corrections, 10 runs: 2 to 4 s each on 4 vCPUs (AMD EPYC), summing to 26 s.", "Its runs, timed or not, include those on the perfect crystal, and the semilocal search for the defect's structures."]}}